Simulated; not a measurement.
{"formula": "BaTi2F10", "space_group": "C2/c", "property": "point defect", "of": {"defect": "Ta on Ti's site"}, "method": {"name": "DD-RSH-CAM supercell at one k-point, with the atoms held where r²SCAN left them after a search in PBEsol, and corrected for its size", "program": "Our DFT code for the hybrid's energies, with VASP 6.6.1 for the search and the defect's orbitals, our DFT code for the band gap and the permittivities, and pydefect 0.10.1 for the correction", "known_error": "Seventeen donors' levels were 0.19 eV from measured ones on average, but the six deeper than 0.1 eV were 0.4 off and the worst 1.7. Those checks against measurement, and any on this hybrid's levels in the notes, took its energies from VASP, and weren't repeated with our DFT code's, which are used here."}, "notes": ["Charges from +1 to −1 were calculated, in a supercell of 78 atoms whose images lie 10.9 Å apart. There, at one mean-value k-point, away from Γ, VASP relaxed ten defect structures with PBEsol, and then, with r²SCAN, the best at each charge that the defect held. A relaxation stops, often at its first step in the second functional, once it is predicted to gain under 4 meV more in the first or 8 meV in the second, and that gain is counted. One that runs out of steps may have up to 50 meV left. The size correction (after Kumagai and Oba) uses a static permittivity of 9.0 to 12.4 by axis.", "Only the nearest neighbours are listed, so longer bonds may be left out.", "Spin–orbit coupling is left out, though it is strong in the 5d shell of Ta, so any level or spin that involves that shell is less sure.", "The remaining notes are on the crystal's structure and ground state.", "The gap of a halide in r²SCAN is typically 25 to 35% too narrow, by our tests."], "caution": "Some of these results are doubtful; see the notes after them.", "values": {"host_band_gap_eV": 9.82, "stable_charges": [1, 0], "further_charges_may_be_stable": true, "transition_levels": [{"charges": "+1/0", "above_valence_band_eV": 7.21, "below_conduction_band_eV": 2.61}]}, "structure": {"cell": {"a": 6.016, "b": 14.763, "c": 8.387, "beta": 107.08}, "sites": [["Ba", "4e", 0, 0.0763, 0.25], ["Ti", "8f", 0.1936, 0.343, 0.1061], ["F", "4e", 0, 0.294, 0.25], ["F", "4e", 0, 0.8026, 0.25], ["F", "8f", 0.0814, 0.3607, 0.552], ["F", "8f", 0.1621, 0.208, 0.0757], ["F", "8f", 0.1835, 0.059, 0.9854], ["F", "8f", 0.2258, 0.4294, 0.2674]], "relaxed_in": "r²SCAN", "starting_structure": "a guess, made by putting other elements into another crystal's structure, and relaxing or resizing it with learned potentials"}, "ground_state": {"method": "r²SCAN", "program": "our DFT code", "energy_above_hull_meV_per_atom": 32, "magnetic_order": "none"}, "notes_on_the_results": {"notes": ["VASP then ran DD-RSH-CAM on two of the defect's structures and on the perfect cell, with the atoms held. Those are the states that were stable in r²SCAN or might become so, with any other spin that lay lowest in PBEsol but that neither of the two could hold, and the hybrid hasn't tested any other charge. The valence-band top is the perfect cell's highest level, moved by r²SCAN's step from its k-point to the true top, and the gap of 9.8 eV is DD-RSH-CAM's by our DFT code. DD-RSH-CAM's share of exact exchange falls from 100% at short range to 38% at long range, which is the inverse of the crystal's electronic permittivity, and is half way between at 0.3 Å. Where a band edge is made of d levels whose shell isn't full, DD-RSH-CAM's gap can be far too wide: by 1 to 3 eV in the monoxides from MnO to NiO (Liu et al., 2020, J. Phys.: Condens. Matter 32, 015502). In our tests it is 0.7 eV too wide in TiO₂, whose shell is empty, and in LiCoO₂, whose cobalt has no moment, it is 6.5 eV where HSE06 gives 4.2. Our DFT code then ran each of VASP's DD-RSH-CAM supercells again, with its own PAW files, starting from VASP's spins, and sought no other spin. The hybrid's energies and forces, the potentials for its size corrections and the perfect cell's levels are all our DFT code's. VASP's runs give only the shapes and heights of the defect's orbitals, which decide whether a state counts, and the atoms' shares of the spin.", "As the Fermi level rises through the gap, the defect's charge goes from +1 to 0. (+1/0) lies 7.21 eV above the valence-band top and 2.61 eV below the conduction-band bottom. No negative state was found to be stable in the gap (but no starting structure put a second electron into the first one's distortion).", "Counting from the valence-band top, the study from r²SCAN's energies, in HSE06's gap of 6.2 eV, has (+1/0) at 4.60 eV. That puts (+1/0) 1.60 eV below HSE06's conduction-band bottom. That study's energy at a charge of 0 isn't plain r²SCAN's, whose self-interaction tends to spread a carrier. The trapped electron's energy is taken from its orbital, as calculated in the same structure without that carrier. That study's figures are by VASP.", "At a charge of +1, it has 7 F at 1.89 to 2.04 Å, where Ti had 7 F at 1.81 to 2.10 Å. At a charge of 0, with one unpaired electron and 96% of the atoms' spin on one Ti, it has 7 F at 1.89 to 2.00 Å, where Ti had 7 F at 1.81 to 2.10 Å.", "At a charge of 0, DD-RSH-CAM leaves a force of 1.2 eV/Å, net of any in the perfect cell, on an atom, so that state might gain up to some tenths of an eV by relaxing. With self-interaction taken out, the study in r²SCAN traps an electron 1.60 eV from the conduction-band bottom, at a charge of 0. Methods can differ by half an eV or more on such a carrier, even on one structure.", "Where Ta has a partly filled d or f shell, its levels are less sure, since its structures and spins come from semilocal functionals, and a hybrid too can misplace such a shell. At a charge of −1 the extra electrons spread widely from each of the search's usual starting structures that settled in PBEsol, whose conduction band lies too low. A DX centre isn't ruled out."]}, "run_times": {"this_property": ["Our DFT code, r²SCAN DFPT permittivity and Born charges with their ground state (26 atoms, 40 k-points, further k-points of its own for the field's response): 17 s on 16 vCPUs (AMD EPYC).", "Our DFT code, RPA@r²SCAN dielectric matrix at one q-point with its ground state (26 atoms, 3 k-points, 1,485 empty bands, 150 eV screening cutoff): 27 s on 16 vCPUs (AMD EPYC).", "Our DFT code, DD-RSH-CAM single point (26 atoms, 20 k-points): 92 s on 16 vCPUs (Intel Xeon).", "Our DFT code, DD-RSH-CAM's screened stand-in single point with band energies (26 atoms, 20 k-points, bands at 2 k-points): 64 s on 16 vCPUs (AMD EPYC).", "Our DFT code, r²SCAN single point (26 atoms, 40 k-points): 16 s on 4 vCPUs (Intel Xeon).", "Our DFT code, HSE06 single point with band energies (26 atoms, 20 k-points, bands at 2 k-points): 2.2 min on 16 vCPUs (Intel Xeon).", "Our DFT code, r²SCAN single point with band energies (26 atoms, 60 k-points, bands at 4 k-points): 6 s on 16 vCPUs (AMD EPYC).", "Our DFT code, r²SCAN DFPT Γ-point phonons, permittivity and Born charges with their ground state (26 atoms, 40 k-points, further k-points of its own for the field's response): 66 s on 16 vCPUs (AMD EPYC).", "pydefect, finite-size charge corrections, 19 runs: 2 to 5 s each on 4 vCPUs, summing to 53 s.", "Our DFT code, DD-RSH-CAM single point of a supercell, 3 runs (78 atoms, 1 k-point): from 10 min (spin-polarised) to 11 min on 4 vCPUs (Intel Xeon), summing to 31 min.", "Its runs, timed or not, include those on the perfect crystal, and the semilocal search for the defect's structures."]}}